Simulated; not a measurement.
{"formula": "MnFe4", "space_group": "Fmmm", "property": "electric field gradients and quadrupole couplings", "method": {"name": "r²SCAN", "program": "dft", "known_error": "In our tests on 74 crystals, none a known magnet or with a U, 83 quadrupole couplings lay typically 10% from the measured ones, but small ones can be far off, and in four salts with nearly degenerate d orbitals Fe's Mössbauer splittings were mostly 1.6 to 3 times too large."}, "notes": ["The gradients are for atoms at rest. Vzz is the tensor's principal value of largest size. A coupling is the size of eQVzz/h, for the isotope's tabulated quadrupole moment Q (Stone, IAEA, INDC(NDS)-0833, 2021). A site's number counts its element's sites in the structure's order.", "The remaining notes are on the crystal's structure and ground state.", "r²SCAN puts the magnetic metals Cr, Fe and Co too low in energy beside many of their compounds, so one that has been made can seem unstable, most of all where that element is among its competing phases.", "r²SCAN can give a metal moments that are too large, or that the real one lacks, and can choose the wrong order."], "caution": "Some of these results are doubtful; see the notes after them.", "values": {"sites": {"Mn": {"Vzz_1e21_V_per_m2": 1.79, "asymmetry": 0.31, "Vzz_axis": "along b", "isotope": "55Mn", "quadrupole_coupling_size_MHz": 14.3, "highest_NQR_line_MHz": 4.21}, "Fe1": {"Vzz_1e21_V_per_m2": 0.33, "asymmetry": 0.2}, "Fe2": {"Vzz_1e21_V_per_m2": 1.16, "asymmetry": 0.72}}}, "structure": {"cell": {"a": 2.98, "b": 4.047, "c": 20.065}, "sites": [["Mn", "4a", 0, 0, 0], ["Fe", "8i", 0, 0, 0.2004], ["Fe", "8i", 0, 0, 0.3979]], "relaxed_in": "r²SCAN", "starting_structure": "a calculated one from the Materials Project"}, "ground_state": {"method": "r²SCAN", "program": "dft", "energy_above_hull_meV_per_atom": 86, "magnetic_order": "antiferromagnetic"}, "notes_on_the_results": {"notes": ["By Löwdin's projections, Mn's d orbitals hold 5.78 electrons, and dxy + dx²−y² − (dxz + dyz)/2 − dz² is 0.00, with z along the axis of Vzz. These counts move charge from anions to cations, so they compare only between sites with like neighbours, and to about 0.03 electron. A positive imbalance makes Vzz more positive, but uneven p orbitals, which aren't counted, often outweigh it.", "At Fe1 and Fe2, a coarser mesh of k-points may change the gradient by up to a quarter, or by 0.04 × 10²¹ V/m² where it is small.", "The gradients are those of the magnetic state, whose order, uneven filling of the orbitals or slight distortion can give a site a gradient or an asymmetry that the structure's symmetry forbids. Where it makes a site's atoms differ, the largest is given. Vzz runs from −0.25 to +0.33 at Fe1 and from −0.22 to +1.16 at Fe2. An NQR line leaves out the hyperfine field of that order, which would split it."]}, "run_times": {"this_property": ["r²SCAN single point with electric field gradients, 2 runs (10 atoms, spin-polarised): 69 s (1,536 k-points) and 2.6 min (3,136 k-points) on 16 vCPUs (AMD EPYC).", "r²SCAN single point (10 atoms, 800 k-points, spin-polarised): 55 s on 16 vCPUs (AMD EPYC).", "Together these used 75 vCPU-minutes."]}}